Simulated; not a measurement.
{"formula": "Mn2Co", "space_group": "Cmcm", "property": "magnetocrystalline anisotropy and orbital moments", "method": {"name": "r²SCAN with spin–orbit coupling, in the projected form, by second variation, summed by tetrahedra", "program": "dft", "known_error": "On 20 ferromagnetic metals in our tests, given their measured structures and orders, it had the measured easy direction for 16 and the anisotropy constant within a factor of two for 10, but another order can reverse its sign. r²SCAN has no unique form for spins that can tilt. On 60 random magnets with small cells, in the DFT code but with smearing, older PAW data and coarser k-meshes, the spin–orbit part in its multicollinear form, which we trust less, differed from the projected form's by a median of 21%, and had the other sign for 6. In the projected form, second variation came within 10% of self-consistent runs for 56 of the 58 of those that had both."}, "notes": ["These values belong to the calculated collinear order, which may well not be the real one, and another order would have others.", "The anisotropy is for 0 K, and includes the dipolar energy. We haven't tested the orbital moments against measurements.", "The remaining notes are on the crystal's structure and ground state.", "r²SCAN puts the magnetic metals Cr, Fe and Co too low in energy beside many of their compounds, so one that has been made can seem unstable, most of all where that element is among its competing phases.", "r²SCAN can give a metal moments that are too large, or that the real one lacks, and can choose the wrong order.", "r²SCAN's large moments on Mn made several metals' volumes over 5% too large in our tests."], "caution": "The crystal's structure or ground state is in some doubt; see the notes after the results.", "values": {"anisotropy_constant_MJ_per_m3": 0.52, "anisotropy_energy_meV_per_magnetic_atom": 0.041, "easy_axis": "a", "hard_axis": "b", "direction_is_clear_of_the_k_point_error": true, "orbital_moments_μB": {"spins along a": {"Mn1": 0.011, "Mn2": 0.01, "Co": 0.05}, "spins along c": {"Mn1": 0.009, "Mn2": 0.014, "Co": 0.05}}}, "structure": {"cell": {"a": 2.982, "b": 12.168, "c": 4.101}, "sites": [["Mn", "4c", 0, 0.0771, 0.25], ["Mn", "4c", 0, 0.7488, 0.25], ["Co", "4c", 0, 0.4132, 0.25]], "relaxed_in": "r²SCAN", "starting_structure": "a calculated one from the Alexandria database"}, "ground_state": {"method": "r²SCAN", "program": "dft", "energy_above_hull_meV_per_atom": 63, "magnetic_order": "antiferromagnetic"}, "notes_on_the_results": {"notes": ["In the calculated order, spins are parallel out to 2.50 Å, and opposed in all of the Mn2–Mn2 pairs at 2.54 Å and in none of the Co–Mn1 pairs at 2.54 Å. An element's sites are numbered as they come in the structure. The real crystal's pattern can be another.", "Spin–orbit coupling is added to the collinear state by second variation. In r²SCAN the spin moments within atomic spheres are Mn1 ±3.33, Mn2 ±3.34, Co ±1.62 μB. The magnetic atoms are taken to be those of Mn1, Mn2 and Co.", "The easiest direction is a. Spins along c cost 0.041 meV per magnetic atom more, and along b, the hardest, 0.132. The barrier between the first two is K = 0.52 MJ/m³.", "In meV per magnetic atom, the energy along c less that along a is made of +0.0280 from spin–orbit coupling in second variation with smearing, −0.0003 from removing the smearing and +0.0129 from the dipolar fields between the atoms (without a sample's shape). Half the change in each element's spin–orbit energy is Mn −0.0043, Co +0.0327. That splits what two elements cause together equally between them, and would add up to the first part if second order were exact.", "Orbital moments are means over a site's atoms, projected on orthogonalised (Löwdin) atomic orbitals, in second variation, and positive where parallel to the atom's spin.", "The dipolar part is summed over the spin density of the run without spin–orbit coupling. It leaves out each atom's field on itself, taking an atom to be all the points that lie nearest to it. With touching spheres as the atoms, it would be +0.0109 meV per magnetic atom, in place of +0.0129.", "In its projected form, r²SCAN sees the spin density only along the direction that is being tested, so a tilt of the spins away from that direction has no exchange field.", "The finest k-mesh has 2,400 points. The directions' energies are summed on it by tetrahedra, which have no smearing but converge more slowly with the k-mesh. The density, the spin and orbital moments and the elements' shares have a Gaussian smearing of 0.1 eV. The PAW data and the cutoff, of 561 eV, are the defaults of the DFT code.", "The remaining notes are on the crystal's structure and ground state.", "The crystal's relaxation moved far from the starting structure.", "The crystal lies 63 meV per atom above another structure of this formula, one from our own calculations in space group I4/mmm."]}, "run_times": {"this_property": ["r²SCAN single point (12 atoms, 300 k-points, spin-polarised): 27 s on 8 vCPUs (Intel Xeon).", "NumPy and SciPy, dipolar sum over the spin density: 5 s on 8 vCPUs (Intel Xeon).", "r²SCAN single point with force-theorem magnetic anisotropy, continued from the converged state (12 atoms, 300 k-points, 2,400-point k-mesh for the non-self-consistent bands, spin-polarised): 8.3 min on 8 vCPUs (Intel Xeon).", "Together these used 71 vCPU-minutes."]}}